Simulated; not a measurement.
{"title": "Selective deposition: MoO₂Cl₂ [dichlorodioxomolybdenum] on a layer of the inhibitor CF₃COOH [trifluoroacetic acid] on amorphous Si₃N₄ with 4.3 NH₂ and 4.3 NH per nm²", "layer": {"each_molecule_binds_by": "CF₃COOH + NH₂* → C₂O₂F₃* + NH₃", "molecules_in_the_full_cell": 4, "molecules_per_nm2": 3.4, "note": "The layer is taken as given here, whether or not it would form and last at a process's temperature."}, "notation": "A star marks what is bound to the surface, and an inhibitor's group is written as its formula in square brackets.", "series": [{"series": "Selective deposition: MoO₂Cl₂ [dichlorodioxomolybdenum] on a layer of CF₃COOH [trifluoroacetic acid] on each surface", "what_changes": "the surface"}, {"series": "Selective deposition: each precursor on a layer of CF₃COOH [trifluoroacetic acid] on amorphous Si₃N₄ with 4.3 NH₂ and 4.3 NH per nm²", "what_changes": "the precursor"}, {"series": "Selective deposition: MoO₂Cl₂ [dichlorodioxomolybdenum] on a layer of each inhibitor on amorphous Si₃N₄ with 4.3 NH₂ and 4.3 NH per nm²", "what_changes": "the inhibitor"}], "method": {"slab": "The slab was cut from a glass that learned NEP potentials quenched from the melt, and that r²SCAN+rVV10 relaxed to zero stress. Its lower part is held, and the cut bonds there are capped with H. The learned PET-MAD-S 1.6 annealed both the glass and the slab's top, and r²SCAN+rVV10 then chose among several forms. Learned potentials proposed the layer's packing. For this record DFT relaxed all but the 39 held atoms of the slab's 121 (Si₃₁C₈H₂₀N₄₂O₈F₁₂), in a periodic cell of 10.73 by 10.87 Å at 87° (1.16 nm²) that is 25 Å high. Those atoms and that height are the full layer's.", "dft": "Plane-wave PAW DFT, with a cutoff of 570 eV (around which the plane waves fade out), the Γ point alone, Gaussian smearing of 0.01 eV and a dipole correction. Each gas is one molecule in a box, at the same cutoff. Structures were converged on r²SCAN+rVV10's own forces, to 0.05 eV/Å, or at worst 0.1, unless a doubt says otherwise, by our optimiser, in which a learned potential only chooses the next point. Each energy is then a single point with a search for lower electronic states, magnetic ones included. The values in HSE06-D3(BJ), optB88-vdW, rev-vdW-DF2 and ωB97M-V are such single points on r²SCAN+rVV10's structures, and not those methods' own minima or saddles.", "search": "The structures were proposed by the potential PET-MAD (PET-MAD-S 1.6, learned from r²SCAN without spin), with D3(BJ) added. For binding, the whole precursor was dropped on the layer from up to 32 starts, and the lowest were briefly annealed with the layer. A reaction's own start counts as bound too, unless the potential's way in to it has a hump that would hinder it. A lower start behind such a hump is noted, or listed as a reaction if it binds by over 1.8 eV. Each search's energies count from the lowest, in DFT, of a few forms of the layer alone, among them any lower one that it had itself made. These reactions were searched, unless a note says otherwise: up to three sorts with the face itself, at the roomiest places that the layer leaves, and the likeliest of a few sorts of attack on the inhibitor. For each, the precursor was lowered into the layer from up to 32 starts, held with its bonds half made, and annealed. The lowest structures were climbed to saddles, or scanned along those bonds. Where the top was low, the precursor was also drawn back out by stages, to look for a higher point on its way in. DFT then converged the best path's top and its products, but didn't follow the path between them. A saddle has a negative curvature in DFT along the reacting bonds, and may have soft unstable motions besides. Where none was reached, the top is a structure that springs held, without the springs' energy, which can lie above or below the true saddle. Where the way in has a top too, the values are for the one whose free energy at 500 K is estimated to be higher, and each rate takes whichever is higher by its own method and temperature. A second learned potential also annealed some of the best structures, and its structure is used where DFT found that clearly lower. A lower pose or path, or another reaction altogether, may exist.", "states": "All of these are r²SCAN+rVV10's, unless a key names another method. An atom's number is its place in the cell, and a bonded neighbour is any atom within about 1.3 times the sum of the covalent radii, which at a saddle can be a mere contact. Energies count from the surface before the step, with any arriving gas far away. A slab's gap and edges are those of the whole thin slab at its k-points, surface states and underside included, so they aren't the material's own. The dipole is the whole cell's, and is positive where its positive end is on top. The room above a site is the mean distance to the inhibitors' nearest heavy atom from points 1.5, 3 and 4.5 Å above it, each counted up to 6 Å. Positions are those of the precursor and the atoms that hold it, with the vacuum along +z.", "rates": "Rates are by transition-state theory, from each named method's energies on r²SCAN+rVV10's structures, with a value for each temperature. The spread is the range of the methods' logarithms. rev-vdW-DF2 and optB88-vdW are close kin, so their agreement shows little. Gases are ideal, with their translation, rigid rotation, symmetry number and spin. Calculated vibrations are r²SCAN+rVV10's harmonic ones, of the whole molecule and of the surface's light atoms that it engages. A small imaginary one counts as real, and any under 50 cm⁻¹ is raised to that. Estimated vibrations come from a rule of ours, which turns a gas's rigid motions into soft vibrations and is fitted to calculated ones, so their prefactors are only typical ones. On 919 calculated states, most of them outside that fit, it misses the free energy's thermal part by 12% on average (about 13-fold in a rate at 280 °C), and by far more with bulky ligands, so it's shifted to match a like calculated state where there is one. Every site is taken to cover 0.2 nm², to match the calculated one, to ignore its neighbours and to trap each molecule that strikes it while it's empty. Desorption follows from that by detailed balance. “At once” marks a constant over kT/h, about 10¹³ s⁻¹, where this theory fails and no spread is given. A reaction's rate is how fast an unreacted site is converted for good, if that were its only reaction. A product can fall back until its by-product leaves, or until a further step uses it up, which is assumed to take a second. Only the time that a site spends unreacted is counted, so a rate can exceed that step's. The rate includes the wait for a molecule, so it can't exceed the collisions, and methods that all reach that limit may still differ on the barrier. Tunnelling, other conformers and a weakly bound molecule's free gliding are left out, so the spread isn't the whole error. These are single steps on an ideal face, and not rates of growth."}, "known_errors": ["This method's transition states missed our check against measurements: r²SCAN+rVV10 put 18 of 19, mostly of small molecules on silicon and metals, lower against the gas than experiments do, and was off by 0.38 eV on average (76% of their mean size, or 3.7 decades in a rate at 250 °C), and rev-vdW-DF2 by 0.30 eV (59%). A second check judged r²SCAN+rVV10's mean errors by pass marks that we fixed beforehand. Its measurements are mostly of small molecules, and its desorptions mostly of weakly bound ones, near 200 K. The 55 free-energy barriers to desorption from metals were 22% off, mostly too high, which passes, but is no better than guessing one value for all (rev-vdW-DF2 was 30% off, mostly too low, and misses). Without Au and Ag r²SCAN+rVV10's error is 32%, which would miss. The 31 on bare oxides and graphite were 18% off, which passes (rev-vdW-DF2 was 29% off, and misses). The 20 prefactors of desorption were 1.5 decades off, mostly too high, which only just passes, but is no better than guessing one value for all. The 16 free-energy barriers to a first reaction on metals were 26% off, mostly too low, which misses (rev-vdW-DF2 was 26% off, mostly too low, and misses). The 14 free-energy barriers to a layer's decomposition on metals were 51% off, mostly too high, which misses, and is no better than guessing one value for all (rev-vdW-DF2 was 50% off, and misses). The worst was four times too high, in a perfect layer that left its fragments no free site, and 3 more layers gave no value. The 10 chances that a precursor reacts at a collision were 4.2 decades off, too high in 8, which misses, and is no better than guessing one value for all (rev-vdW-DF2 was 4.0 decades off, too high in 8, and misses). About half of those references are our estimates from the dose that saturates a face, whereas the calculation is for its best site. The 12 chances that H₂ or CH₄ reacts at a collision with a metal were 1.6 decades off, too high in 12, which passes (rev-vdW-DF2 was 1.0 decades off, too high in 10, and passes). The 43 full layers' densities were 27% off, which misses. On metals the outcome was right for 42 of 43 molecules that react on heating, and 18 of 27 that leave whole, which misses. Another 5 of its slowest cases hadn't ended. No rate was checked for a precursor of Mo, Ru or Hf, on a native oxide, or for any precursor on a layer.", "The layer is one packing in a small periodic cell, on an ideal slab, and a missing molecule repeats in every cell. A real layer has a range of gaps, and boundaries and dirt, and can spread aside to make room. A co-reactant can also change it, as by hydrolysing a silane's remaining ligands. So these numbers don't say whether a real film grows. No barrier in a layer has been checked against a measurement.", "Forty cases on layers were searched again, from another seed and with twice the effort. In r²SCAN+rVV10, 76 bound states moved by 0.06 eV on average (5% of the binding), and three were lower by 0.2 to 0.9 eV. 126 reactions' tops moved by 0.15 eV (13% of their mean distance from the gas's level): 12 were lower by 0.2 to 1.3 eV, and 14 higher by 0.2 to 1.0. So the fastest rate at 250 °C moved over a hundredfold on 17 of 75 faces. Both searches share their potentials and their rules for sites, and can miss the same path.", "Outside the rates, energies are electronic ones, extrapolated to no smearing, with no zero-point, thermal or entropy terms and no spin–orbit coupling. They hold for this slab and coverage, and the slab's size wasn't varied for this case.", "These are calculated steps on ideal slabs, and no forecast of whether or where a film grows, even where the methods agree. A rule that we built on such steps called 22 of 50 published cases of selective deposition rightly (44%), where always saying “no selectivity” gets 25.", "The Si₃N₄ slab isn't in its lowest form. The values here count from the slab as it was prepared, unless they say otherwise."], "doubts": ["This is one patch of 1.2 nm² of one glass, whose sites differ from each other and from other patches'. Its top has tetrahedra that share an edge, which may be unusually reactive."], "on_the_full_layer": {"the_layer_alone": {"room_above_the_roomiest_site_Å": 2.9, "gap_eV": {"r²SCAN+rVV10": 3.69, "HSE06-D3(BJ)": 4.8}, "band_edges_from_the_vacuum_eV": {"r²SCAN+rVV10": {"highest_filled": -6.63, "lowest_empty": -2.94}, "HSE06-D3(BJ)": {"highest_filled": -7.3, "lowest_empty": -2.5}}, "dipole_e_Å": -0.87}, "binding": {"value": {"quantity": "adsorption energy of the whole precursor, which is negative where it binds", "eV": {"r²SCAN+rVV10": -0.83, "HSE06-D3(BJ)": -0.84, "optB88-vdW": -0.83, "rev-vdW-DF2": -0.54, "ωB97M-V": -0.82}, "agreement": "The slab's 5 methods with dispersion agree on the sign, and span 0.30 eV, or 36% of r²SCAN+rVV10's value."}, "held_by": "bonding of its Mo to the face's N and hydrogen bonding of its O to the face's H", "shortest_distances_Å": {"its O to the face's H": 2.02, "its Mo to the face's N": 2.36}, "height_of_its_Mo_above_the_undisturbed_layer's_highest_heavy_atom_Å": -2.1, "bader_charge_of_the_bound_molecule_e": -0.12}, "reactions": [{"sort": "exchange of its Cl with the face's N–H", "equation": "N–H* + MoO₂Cl₂ → N–MoO₂Cl* + HCl"}, {"sort": "an attack at the O that anchors the inhibitor, with a ligand going to the face's Si", "equation": "[C₂F₃O₂]* + MoO₂Cl₂ → Cl* + [C₂F₃O₂]MoO₂Cl", "outcome": "DFT converged a saddle, which in the learned potential leads from the whole precursor to the products. On the way in between the inhibitors, the potential found no hump that lay above both its own top of the reaction and a level 1.1 eV under the gas.", "values": [{"quantity": "energy of the saddle, from the layer and the gas apart", "eV": {"r²SCAN+rVV10": 1.3, "HSE06-D3(BJ)": 1.27, "optB88-vdW": 1.25, "rev-vdW-DF2": 1.45, "ωB97M-V": 1.24}, "agreement": "The slab's 5 methods with dispersion agree on the sign, and span 0.21 eV, or 16% of r²SCAN+rVV10's value."}, {"quantity": "barrier, from the bound precursor to the saddle", "eV": {"r²SCAN+rVV10": 2.13, "HSE06-D3(BJ)": 2.11, "optB88-vdW": 2.07, "rev-vdW-DF2": 1.99, "ωB97M-V": 2.06}, "agreement": "The slab's 5 methods with dispersion span 0.14 eV, or 7% of r²SCAN+rVV10's value."}, {"quantity": "reaction energy with all the products on the surface, from the layer and the gas apart", "eV": {"r²SCAN+rVV10": 0.23, "HSE06-D3(BJ)": 0.14, "optB88-vdW": 0.15, "rev-vdW-DF2": 0.36, "ωB97M-V": 0.23}, "agreement": "The slab's 5 methods with dispersion agree on the sign, and span 0.22 eV, or 96% of r²SCAN+rVV10's value."}, {"quantity": "reaction energy with its last product in the gas, from the layer and the gas apart", "eV": {"r²SCAN+rVV10": 0.77, "HSE06-D3(BJ)": 0.65, "optB88-vdW": 0.79, "rev-vdW-DF2": 0.65, "ωB97M-V": 0.78}, "agreement": "The slab's 5 methods with dispersion agree on the sign, and span 0.14 eV, or 18% of r²SCAN+rVV10's value."}], "states": [{"state": "the reaction's top", "energy_eV": 1.3, "lengths_Å": {"Mo122–O108": 2.37, "Cl125–Si62": 2.34, "Mo122–Cl125": 2.42, "O108–Si62": 2.15}, "height_of_its_Mo_above_the_undisturbed_layer's_highest_heavy_atom_Å": -2.4, "bonded_neighbours_Å": {"Si62": "N68 1.70, N56 1.81, N48 1.92, O108 2.15, Cl125 2.34", "O108": "C109 1.31, Si62 2.15, Mo122 2.37", "Mo122": "O123 1.67, O124 1.69, O108 2.37, Cl126 2.28, Cl125 2.42, N91 2.42", "Cl125": "Si62 2.34, Mo122 2.42"}, "bader_charges_e": {"Si62": 3.07, "O108": -1.31, "Mo122": 2.53, "Cl125": -0.6}, "gap_eV": {"r²SCAN+rVV10": 1.95, "HSE06-D3(BJ)": 2.99}, "dipole_e_Å": -1.08}, {"state": "the products on the surface", "energy_eV": 0.23, "lengths_Å": {"Mo122–O108": 2.09, "Cl125–Si62": 2.13, "Mo122–Cl125": 2.7, "O108–Si62": 3.84}, "height_of_its_Mo_above_the_undisturbed_layer's_highest_heavy_atom_Å": -2.0, "bonded_neighbours_Å": {"Si62": "N68 1.68, N56 1.79, N48 1.83, Cl125 2.13", "O108": "C109 1.29, Mo122 2.09", "Mo122": "O123 1.67, O124 1.70, O108 2.09, Cl126 2.27, Cl125 2.70, N91 2.37", "Cl125": "Si62 2.13, Mo122 2.70"}, "bader_charges_e": {"Si62": 3.12, "O108": -1.25, "Mo122": 2.58, "Cl125": -0.72}, "gap_eV": {"r²SCAN+rVV10": 2.05, "HSE06-D3(BJ)": 3.05}, "dipole_e_Å": -1.27}, {"state": "the surface without what leaves", "energy_eV": 0.77, "lengths_Å": {"Cl125–Si62": 2.07}, "bonded_neighbours_Å": {"Si62": "N68 1.70, N56 1.79, N48 1.84, Cl125 2.07", "Cl125": "Si62 2.07"}, "bader_charges_e": {"Si62": 3.12, "Cl125": -0.77}, "gap_eV": {"r²SCAN+rVV10": 3.68, "HSE06-D3(BJ)": 4.84}, "dipole_e_Å": -0.77}]}], "rates": {"celsius": [250, 400, 550], "gas_pressure_Pa": 10, "log10_collisions_with_a_site_per_second": [4.2, 4.2, 4.1], "the_whole_molecule": {"vibrations": "estimated", "entropy_of_adsorption_J_per_mol_K_at_400_C_and_1_bar": -187, "desorption": {"log10_prefactor_per_second_at_400_C": 17.7, "arrhenius_activation_energy_eV_at_400_C": {"r²SCAN+rVV10": 0.81, "optB88-vdW": 0.81, "HSE06-D3(BJ)": 0.82, "ωB97M-V": 0.8}, "log10_rate_constant_per_second": {"r²SCAN+rVV10": [9.9, 11.7, 12.7], "rev-vdW-DF2": [12.7, "at once", "at once"], "optB88-vdW": [9.9, 11.7, 12.8], "HSE06-D3(BJ)": [9.8, 11.6, 12.7], "ωB97M-V": [10.0, 11.7, 12.8], "spread": [2.9, null, null]}}, "log10_share_of_sites_taken_if_it_did_not_react": {"r²SCAN+rVV10": [-5.7, -7.5, -8.6], "rev-vdW-DF2": [-8.5, -9.7, -10.4], "optB88-vdW": [-5.7, -7.5, -8.6], "HSE06-D3(BJ)": [-5.6, -7.4, -8.6], "ωB97M-V": [-5.7, -7.5, -8.7], "spread": [2.9, 2.3, 1.8]}}, "reactions": [{"equation": "N–H* + MoO₂Cl₂ → N–MoO₂Cl* + HCl"}, {"equation": "[C₂F₃O₂]* + MoO₂Cl₂ → Cl* + [C₂F₃O₂]MoO₂Cl, where the inhibitor's group is in square brackets", "vibrations": "estimated", "over_its_transition_state_from_the_bound_molecule": {"log10_prefactor_per_second_at_400_C": 13.2, "log10_rate_constant_per_second": {"r²SCAN+rVV10": [-7.8, -3.2, -0.2], "rev-vdW-DF2": [-6.5, -2.1, 0.7], "optB88-vdW": [-7.3, -2.7, 0.2], "HSE06-D3(BJ)": [-7.7, -3.0, 0.0], "ωB97M-V": [-7.2, -2.6, 0.3], "spread": [1.3, 1.1, 0.9]}}, "log10_rate_per_site_per_second_if_it_were_the_only_reaction": {"r²SCAN+rVV10": [-13.5, -10.7, -8.8], "rev-vdW-DF2": [-14.9, -11.7, -9.7], "optB88-vdW": [-13.0, -10.2, -8.4], "HSE06-D3(BJ)": [-13.2, -10.4, -8.6], "ωB97M-V": [-12.9, -10.2, -8.4], "spread": [2.0, 1.5, 1.3]}}]}}, "on_the_layer_with_one_molecule_missing": {"the_layer_alone": {"room_above_the_roomiest_site_Å": 3.7, "gap_eV": {"r²SCAN+rVV10": 3.48, "HSE06-D3(BJ)": 4.63}, "band_edges_from_the_vacuum_eV": {"r²SCAN+rVV10": {"highest_filled": -6.25, "lowest_empty": -2.77}, "HSE06-D3(BJ)": {"highest_filled": -6.91, "lowest_empty": -2.28}}, "dipole_e_Å": -0.6}, "binding": {"value": {"quantity": "adsorption energy of the whole precursor, which is negative where it binds", "eV": {"r²SCAN+rVV10": -0.98, "HSE06-D3(BJ)": -1.03, "optB88-vdW": -1.01, "rev-vdW-DF2": -0.78, "ωB97M-V": -0.97}, "agreement": "The slab's 5 methods with dispersion agree on the sign, and span 0.25 eV, or 26% of r²SCAN+rVV10's value."}, "held_by": "bonding of its Mo to the face's N and hydrogen bonding of its O to the face's H", "shortest_distances_Å": {"its O to the face's H": 2.11, "its Mo to the face's N": 2.4}, "height_of_its_Mo_above_the_undisturbed_layer's_highest_heavy_atom_Å": -2.0, "bader_charge_of_the_bound_molecule_e": -0.13}, "reactions": [{"sort": "exchange of its Cl with the face's N–H", "equation": "N–H* + MoO₂Cl₂ → N–MoO₂Cl* + HCl"}, {"sort": "an attack at the O that anchors the inhibitor, with a ligand going to the face's Si", "equation": "[C₂F₃O₂]* + MoO₂Cl₂ → Cl* + [C₂F₃O₂]MoO₂Cl", "outcome": "DFT converged a saddle, which in the learned potential leads from the whole precursor to the products. On the way in between the inhibitors, the potential found no hump that lay above both its own top of the reaction and a level 1.1 eV under the gas.", "values": [{"quantity": "energy of the saddle, from the layer and the gas apart", "eV": {"r²SCAN+rVV10": 1.01, "HSE06-D3(BJ)": 0.93, "optB88-vdW": 0.95, "rev-vdW-DF2": 1.15, "ωB97M-V": 0.94}, "agreement": "The slab's 5 methods with dispersion agree on the sign, and span 0.22 eV, or 22% of r²SCAN+rVV10's value."}, {"quantity": "barrier, from the bound precursor to the saddle", "eV": {"r²SCAN+rVV10": 1.99, "HSE06-D3(BJ)": 1.96, "optB88-vdW": 1.96, "rev-vdW-DF2": 1.92, "ωB97M-V": 1.91}, "agreement": "The slab's 5 methods with dispersion span 0.08 eV, or 4% of r²SCAN+rVV10's value."}, {"quantity": "reaction energy with all the products on the surface, from the layer and the gas apart", "eV": {"r²SCAN+rVV10": 0.02, "HSE06-D3(BJ)": 0.01, "optB88-vdW": -0.01, "rev-vdW-DF2": 0.24, "ωB97M-V": -0.03}, "agreement": "The slab's 5 methods with dispersion lie on both sides of zero, and span 0.27 eV."}, {"quantity": "reaction energy with its last product in the gas, from the layer and the gas apart", "eV": {"r²SCAN+rVV10": 0.64, "HSE06-D3(BJ)": 0.6, "optB88-vdW": 0.69, "rev-vdW-DF2": 0.59, "ωB97M-V": 0.66}, "agreement": "The slab's 5 methods with dispersion agree on the sign, and span 0.10 eV, or 16% of r²SCAN+rVV10's value."}], "states": [{"state": "the reaction's top", "energy_eV": 1.01, "lengths_Å": {"Mo118–O111": 2.38, "Cl121–Si71": 2.43, "Mo118–Cl121": 2.57, "O111–Si71": 1.97}, "height_of_its_Mo_above_the_undisturbed_layer's_highest_heavy_atom_Å": -2.4, "bonded_neighbours_Å": {"Si71": "N66 1.77, N58 1.81, N70 1.81, O111 1.97, Cl121 2.43", "O111": "C112 1.32, Si71 1.97, Mo118 2.38", "Mo118": "O120 1.68, O119 1.69, O111 2.38, Cl122 2.26, Cl121 2.57, N70 2.33", "Cl121": "Si71 2.43, Mo118 2.57"}, "bader_charges_e": {"Si71": 3.09, "O111": -1.33, "Mo118": 2.53, "Cl121": -0.66}, "gap_eV": {"r²SCAN+rVV10": 1.68, "HSE06-D3(BJ)": 2.69}, "dipole_e_Å": -0.84}, {"state": "the products on the surface", "energy_eV": 0.02, "lengths_Å": {"Mo118–O111": 1.93, "Cl121–Si71": 2.08, "Mo118–Cl121": 3.35, "O111–Si71": 3.73}, "height_of_its_Mo_above_the_undisturbed_layer's_highest_heavy_atom_Å": -2.0, "bonded_neighbours_Å": {"Si71": "N66 1.73, N58 1.77, N70 1.79, Cl121 2.08", "O111": "C112 1.32, Mo118 1.93", "Mo118": "O120 1.67, O119 1.69, O111 1.93, Cl122 2.29", "Cl121": "Si71 2.08"}, "bader_charges_e": {"Si71": 3.13, "O111": -1.2, "Mo118": 2.58, "Cl121": -0.77}, "gap_eV": {"r²SCAN+rVV10": 2.05, "HSE06-D3(BJ)": 3.04}, "dipole_e_Å": -0.78}, {"state": "the surface without what leaves", "energy_eV": 0.64, "lengths_Å": {"Cl121–Si71": 2.06}, "bonded_neighbours_Å": {"Si71": "N66 1.74, N70 1.77, N58 1.79, Cl121 2.06", "Cl121": "Si71 2.06"}, "bader_charges_e": {"Si71": 3.13, "Cl121": -0.79}, "gap_eV": {"r²SCAN+rVV10": 3.41, "HSE06-D3(BJ)": 4.56}, "dipole_e_Å": -0.48}]}], "rates": {"celsius": [250, 400, 550], "gas_pressure_Pa": 10, "log10_collisions_with_a_site_per_second": [4.2, 4.2, 4.1], "the_whole_molecule": {"vibrations": "estimated", "entropy_of_adsorption_J_per_mol_K_at_400_C_and_1_bar": -191, "desorption": {"log10_prefactor_per_second_at_400_C": 17.9, "arrhenius_activation_energy_eV_at_400_C": {"r²SCAN+rVV10": 0.98, "rev-vdW-DF2": 0.77, "optB88-vdW": 1.0, "HSE06-D3(BJ)": 1.02, "ωB97M-V": 0.97}, "log10_rate_constant_per_second": {"r²SCAN+rVV10": [8.5, 10.6, 11.9], "rev-vdW-DF2": [10.5, 12.1, 13.2], "optB88-vdW": [8.2, 10.4, 11.8], "HSE06-D3(BJ)": [8.1, 10.3, 11.7], "ωB97M-V": [8.6, 10.7, 12.0], "spread": [2.4, 1.8, 1.5]}}, "log10_share_of_sites_taken_if_it_did_not_react": {"r²SCAN+rVV10": [-4.3, -6.4, -7.8], "rev-vdW-DF2": [-6.3, -8.0, -9.1], "optB88-vdW": [-4.0, -6.2, -7.6], "HSE06-D3(BJ)": [-3.9, -6.1, -7.5], "ωB97M-V": [-4.4, -6.5, -7.9], "spread": [2.4, 1.9, 1.6]}}, "reactions": [{"equation": "N–H* + MoO₂Cl₂ → N–MoO₂Cl* + HCl"}, {"equation": "[C₂F₃O₂]* + MoO₂Cl₂ → Cl* + [C₂F₃O₂]MoO₂Cl, where the inhibitor's group is in square brackets", "vibrations": "estimated", "over_its_transition_state_from_the_bound_molecule": {"log10_prefactor_per_second_at_400_C": 13.2, "log10_rate_constant_per_second": {"r²SCAN+rVV10": [-6.5, -2.1, 0.7], "rev-vdW-DF2": [-5.9, -1.6, 1.1], "optB88-vdW": [-6.2, -1.9, 0.9], "HSE06-D3(BJ)": [-6.2, -1.9, 0.9], "ωB97M-V": [-5.7, -1.5, 1.2], "spread": [0.8, 0.6, 0.5]}}, "log10_rate_per_site_per_second_if_it_were_the_only_reaction": {"r²SCAN+rVV10": [-10.8, -8.6, -7.1], "rev-vdW-DF2": [-12.1, -9.6, -8.0], "optB88-vdW": [-10.2, -8.1, -6.8], "HSE06-D3(BJ)": [-10.1, -8.0, -6.7], "ωB97M-V": [-10.1, -8.0, -6.7], "spread": [2.0, 1.6, 1.3]}}]}}, "run_times": ["annealing of the layer with the learned potential PET-MAD and D3(BJ), 2 runs (117 to 121 atoms): 487 to 750 s each on 16 vCPUs (AMD EPYC).", "search for the precursor's poses on the layer with the learned potential PET-MAD and D3(BJ), 2 runs (122 to 126 atoms): 507 to 661 s each on 16 vCPUs (AMD EPYC, Intel Xeon).", "search for the precursor's reaction in the layer with the learned potential PET-MAD and D3(BJ), 4 runs (122 to 126 atoms): 2,111 to 2,566 s each on 16 vCPUs (AMD EPYC, Intel Xeon).", "r²SCAN+rVV10 relaxation of a molecule in the DFT code, with the learned potential PET-MAD choosing the steps, 7 runs (2 to 11 atoms): 22 to 91 s each on 8 vCPUs (AMD EPYC).", "r²SCAN+rVV10 single point of a molecule in the DFT code, with a search for lower electronic states, 7 runs (2 to 11 atoms): 28 to 75 s each on 8 vCPUs (AMD EPYC).", "r²SCAN+rVV10 relaxation, with the learned potential PET-MAD choosing the steps, 21 runs (111 to 126 atoms): 19 to 255 s each on 16 vCPUs (AMD EPYC, Intel Xeon).", "anneals by molecular dynamics, and relaxations with a learned potential, and not DFT, 6 runs (122 to 126 atoms): 52 to 204 s each on one shared H100.", "r²SCAN+rVV10 single point, with a search for lower electronic states, 16 runs (111 to 126 atoms): 35 to 234 s each on 16 vCPUs (AMD EPYC, Intel Xeon).", "r²SCAN+rVV10 search for a saddle in the DFT code, with the learned potential PET-MAD choosing the steps, 7 runs (122 to 126 atoms): 55 to 497 s each on 16 vCPUs (AMD EPYC, Intel Xeon).", "search for a free molecule's chelates with the learned potential PET-MAD and D3(BJ), 4 runs (11 atoms): 31 to 46 s each on 8 vCPUs (AMD EPYC, Intel Xeon).", "rev-vdW-DF2 single point, with a search for lower electronic states, 2 runs (117 to 121 atoms): 66 to 72 s each on 16 vCPUs (Intel Xeon).", "optB88-vdW single point, with a search for lower electronic states, 2 runs (117 to 121 atoms): 32 to 59 s each on 16 vCPUs (AMD EPYC, Intel Xeon).", "HSE06-D3(BJ) single point, with a search for lower electronic states, 2 runs (117 to 121 atoms): 15 to 18 s each on one H100.", "ωB97M-V single point, with a search for lower electronic states (121 atoms): 1,035 s on 16 vCPUs (Intel Xeon).", "rev-vdW-DF2 single point of a molecule in the DFT code, with a search for lower electronic states, 4 runs (2 to 11 atoms): 21 to 104 s each on 8 vCPUs (AMD EPYC, Intel Xeon).", "optB88-vdW single point of a molecule in the DFT code, with a search for lower electronic states, 4 runs (2 to 11 atoms): 24 to 105 s each on 8 vCPUs (AMD EPYC, Intel Xeon).", "HSE06-D3(BJ) single point of a molecule in the DFT code, with a search for lower electronic states, 2 runs (2 to 5 atoms): 23 to 42 s each on 8 vCPUs (AMD EPYC).", "ωB97M-V single point of a molecule in the DFT code, with a search for lower electronic states, 2 runs (2 to 5 atoms): 46 to 53 s each on 8 vCPUs (AMD EPYC).", "HSE06-D3(BJ) single point of a molecule in the DFT code, with a search for lower electronic states (11 atoms): 138 s on 16 vCPUs (Intel Xeon).", "ωB97M-V single point of a molecule in the DFT code, with a search for lower electronic states, 2 runs (11 atoms): 248 to 256 s each on 16 vCPUs (Intel Xeon).", "rev-vdW-DF2 single points on 7 structures in the DFT code, with a search for lower electronic states, 2 runs (122 to 126 atoms): 678 to 719 s each on 16 vCPUs (Intel Xeon).", "optB88-vdW single points on 7 structures in the DFT code, with a search for lower electronic states, 2 runs (122 to 126 atoms): 377 to 714 s each on 16 vCPUs (AMD EPYC, Intel Xeon).", "HSE06-D3(BJ) single points on 7 structures in the DFT code, with a search for lower electronic states (126 atoms): 1,305 s on 16 vCPUs (Intel Xeon).", "ωB97M-V single points on 7 structures in the DFT code, with a search for lower electronic states (126 atoms): 10,942 s on 16 vCPUs (Intel Xeon).", "r²SCAN+rVV10 force constants by finite differences in the DFT code, 4 runs (117 to 126 atoms): 89 to 1,339 s each on 16 vCPUs (AMD EPYC, Intel Xeon).", "r²SCAN+rVV10 force constants by finite differences in the DFT code (5 atoms): 425 s on 8 vCPUs (Intel Xeon).", "ωB97M-V single point, with a search for lower electronic states (117 atoms): 29 s on one H100.", "HSE06-D3(BJ) single point of a molecule in the DFT code, with a search for lower electronic states (11 atoms): 12 s on one H100.", "HSE06-D3(BJ) single points on 7 structures in the DFT code, with a search for lower electronic states (122 atoms): 122 s on one H100.", "ωB97M-V single points on 7 structures in the DFT code, with a search for lower electronic states (122 atoms): 199 s on one H100."]}